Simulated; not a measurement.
{"formula": "CdSnP2", "space_group": "I-42d", "property": "point defect", "of": {"defect": "Cd on Sn's site"}, "method": {"name": "r²SCAN+rVV10 supercell at one k-point, searched from several starting structures in PBEsol, corrected for its size, and set against HSE06's band edges", "program": "VASP 6.6.1, with our DFT code for the band edges and the permittivity, and pydefect 0.10.1 for the correction", "known_error": "This sort of defect wasn't checked systematically, but donors' levels deeper than 0.1 eV were 0.4 eV from measured ones on average, and anion vacancies' 0.6 eV; formation energies were 0.5 eV off for Schottky and Frenkel pairs, nearly all in halides, and a like calculation of neutral oxygen vacancies was 0.8 eV off."}, "notes": ["Charges from +2 to −2 were calculated, in a supercell of 48 atoms whose images lie 11.0 Å apart. There, at one mean-value k-point, away from Γ, VASP relaxed 15 defect structures with PBEsol, and then, with r²SCAN+rVV10, the best at each charge that the defect held. A relaxation stops, often at its first step in the second functional, once it is predicted to gain under 4 meV more in the first or 8 meV in the second, and that gain is counted. One that runs out of steps may have up to 50 meV left. The size correction (after Kumagai and Oba) uses a static permittivity of 13.2 to 13.4 by axis."], "caution": "Some of these results are doubtful; see the notes after them.", "structure": {"cell": {"a": 5.91, "c": 11.553}, "sites": [["Cd", "4a", 0, 0, 0], ["Sn", "4b", 0, 0, 0.5], ["P", "8d", 0.2571, 0.25, 0.125]], "relaxed_in": "r²SCAN+rVV10", "starting_structure": "a calculated one from the Materials Project"}, "values": {"host_band_gap_eV": 1.2, "stable_charges": [0, -1, -2], "transition_levels": [{"charges": "0/-1", "above_valence_band_eV": 0.07, "below_conduction_band_eV": 1.13}, {"charges": "-1/-2", "above_valence_band_eV": 0.39, "below_conduction_band_eV": 0.81}], "formation_energy_with_fermi_level_at_valence_band_top_eV": {"+2": 2.74, "+1": 2.27, "0": 2.05, "-1": 2.12, "-2": 2.51}, "formation_energy_with_fermi_level_in_mid_gap_eV": 1.31, "growth_for_these_energies": {"favours_the_defect": "most", "chemical_potentials_from_elements_at_0_K_eV": {"Cd": -0.04, "Sn": -0.12}, "in_equilibrium_with": ["solid CdP₂ from the Materials Project", "solid Cd₃P₂ from the Materials Project"]}, "opposite_growth": {"chemical_potentials_from_elements_at_0_K_eV": {"Cd": -0.4, "Sn": 0.0}, "in_equilibrium_with": ["solid SnP from our own calculations"], "adds_to_formation_energy_eV": 0.48}, "unpaired_electrons": {"0": 0, "-1": 1, "-2": 0}}, "ground_state": {"method": "r²SCAN+rVV10", "program": "our DFT code", "energy_above_hull_meV_per_atom": 0, "magnetic_order": "none"}, "notes_on_the_results": {"notes": ["Aligned by the mean electrostatic potential, HSE06's valence-band top lies 0.24 eV below r²SCAN+rVV10's, and its conduction-band bottom 0.15 eV above r²SCAN+rVV10's, whose gap is 0.81 eV with the supercell's settings. These values leave out spin–orbit coupling, which hardly changes the ground state's gap. Unless it is said below, a deep level stays put while those edges move, so its depth changes by that edge's shift.", "No positive state was found to be stable in the gap (though the crossing (+1/0) lies only 0.22 eV inside the valence band). At a charge of −1 the hole has a wide orbital made of the band's own states, so that hole's energy is counted from the valence-band top, and moves with it from r²SCAN to HSE06.", "At a charge of −2, it has 4 P at 2.53 Å, where Sn had 4 P at 2.52 Å. At a charge of −1, with one unpaired electron and 30% of the atoms' spin on two P, it has 4 P at 2.51 to 2.56 Å, where Sn had 4 P at 2.52 Å. At a charge of 0, it has 4 P at 2.43 to 2.65 Å, where Sn had 4 P at 2.52 Å, and lies 0.7 Å off the site, and 2 P atoms have moved 0.9 to 1.0 Å off their sites.", "The following capture's numbers are only for information, and aren't settled, since a carrier has a wide orbital, which so small a cell confines. At a charge of −1 the defect can capture an electron from the conduction-band bottom, which frees 0.81 eV. The atoms then move, by 1.0 amu^½ Å in mass-weighted distance, and give 0.07 eV to phonons, so the emission peaks at 0.74 eV. Of that relaxation, 0.04 eV is the correction for the cell's size, mostly for the ions' polarisation beyond it. The motion and its forces are only those within the cell. They relax too little within the cell for the phonons' energy to be told from noise, but by a classical estimate the band is 0.15 eV wide at half its height at 300 K. As it came, that energy is 26 meV, for a Huang–Rhys factor of 2.8, which is only for information. The two states' parabolas cross 1.8 eV up, which is the classical barrier to capture without light. Any error in HSE06's gap passes into these energies.", "At a charge of +2 and +1, where it isn't stable, the last carriers may be the band's own, which only so small a cell holds near the defect. This Cd has no valence electron left to give once the defect's charge is −2, so at 0 the further holes are on the host's atoms, some of which may have formed a new bond. Only the nearest neighbours are listed, so longer bonds may be left out.", "The remaining notes are on the crystal's structure and ground state.", "At its size, the gap in r²SCAN+rVV10 is typically 20 to 40% too narrow, by our tests, and can be under half the real one."]}, "run_times": {"this_property": ["Our DFT code, r²SCAN single point, 2 runs (8 atoms): 8 s (75 k-points) and 13 s (200 k-points) on 4 vCPUs (AMD EPYC).", "Our DFT code, r²SCAN single point with band energies, 3 runs (8 atoms): from 8 s (5×5×5 k-mesh, bands at 4 k-points) to 20 s (147 k-points, bands at 70 k-points) on 4 vCPUs (AMD EPYC), summing to 37 s.", "Our DFT code, HSE06 single point (8 atoms, 75 k-points): 27 s on 16 vCPUs (AMD EPYC).", "Our DFT code, r²SCAN DFPT Γ-point phonons, permittivity and Born charges with their ground state (8 atoms, 147 k-points, 147-point k-mesh for the density and further k-points of its own for the field's response): 46 s on 16 vCPUs (AMD EPYC).", "pydefect, finite-size charge corrections, 17 runs: 2 to 3 s each on 4 vCPUs (AMD EPYC), summing to 37 s.", "Its runs, timed or not, include those on the perfect crystal, and any on an element, but not those behind its hull of competing phases."]}}